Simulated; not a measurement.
{"formula": "Mg4NiSb", "space_group": "Immm", "property": "plasma frequency and Fermi velocity", "method": {"name": "r²SCAN", "program": "The DFT code and BoltzTraP2 26.3.1", "known_error": "In our tests on 28 metals, its plasma frequencies missed the measured ones by 13% in the median and were mostly too high, most of all in the magnets Fe and FeSn, at 1.7 and 2.6 times the measured."}, "notes": ["BoltzTraP2 interpolated the bands from 1105 irreducible k-points. The sums over the Fermi surface are at 300 K, without spin–orbit coupling. The plasma frequency is Drude's, unscreened. All electrons are taken to have one mean free path λ, which isn't calculated. Correlations that make electrons heavier are left out."], "structure": {"cell": {"a": 5.231, "b": 7.006, "c": 13.614}, "sites": [["Mg", "4g", 0, 0.2856, 0], ["Mg", "4i", 0, 0, 0.1637], ["Mg", "8l", 0, 0.2619, 0.3745], ["Ni", "4e", 0.2825, 0, 0], ["Sb", "4j", 0.5, 0, 0.3155]], "relaxed_in": "r²SCAN", "starting_structure": "a calculated one from the Alexandria database"}, "values": {"plasma_frequency_eV": 3.85, "rms_fermi_velocity_1e5_m_per_s": 5.42, "resistivity_times_mean_free_path_1e-16_ohm_m2": 18.9, "lowest_plasma_frequency_eV": 2.97, "highest_plasma_frequency_eV": 4.4, "resistivity_times_mean_free_path_along_best_axis_1e-16_ohm_m2": 15.4, "resistivity_times_mean_free_path_along_worst_axis_1e-16_ohm_m2": 29.7}, "ground_state": {"method": "r²SCAN", "program": "dft", "energy_above_hull_meV_per_atom": 90, "magnetic_order": "none"}, "notes_on_the_results": {"notes": ["The plasma frequency is 4.40 eV along a, 4.03 along b and 2.97 along c, with a root mean square of 3.85. On their own k-mesh, these sums have 0.40 states per eV and atom at the Fermi level.", "The resistivity times λ is 15.4 × 10⁻¹⁶ Ω m² along a, 16.6 along b and 29.7 along c, with a harmonic mean of 18.9."]}, "run_times": {"this_property": ["r²SCAN single point with band energies, 7 runs (12 atoms, 192 k-points): from 7 s (bands at 65 k-points) to 32 s (bands at 1,105 k-points) on 16 vCPUs (AMD EPYC), summing to 2.4 min.", "BoltzTraP2, band interpolation and Boltzmann transport, 4 runs (12 atoms): from 4 s (5 bands, 65 irreducible k-points) to 8 s (6 bands, 1,105 irreducible k-points) on 4 vCPUs (AMD EPYC), summing to 22 s.", "Together these used 39 vCPU-minutes."]}}